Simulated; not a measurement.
{"formula": "Mn12Rh4N", "space_group": "P2/m", "property": "plasma frequency and Fermi velocity", "method": {"name": "r²SCAN", "program": "The DFT code and BoltzTraP2 26.3.1", "known_error": "In our tests on 28 metals, its plasma frequencies missed the measured ones by 13% in the median and were mostly too high, most of all in the magnets Fe and FeSn, at 1.7 and 2.6 times the measured."}, "notes": ["BoltzTraP2 interpolated the bands from 1794 irreducible k-points. The sums over the Fermi surface are at 300 K, without spin–orbit coupling. The plasma frequency is Drude's, unscreened. All electrons are taken to have one mean free path λ, which isn't calculated. Correlations that make electrons heavier are left out.", "These are the figures of the magnetic order that is given, and can change much with that order.", "The remaining notes are on the crystal's structure and ground state.", "r²SCAN can give a metal moments that are too large, or that the real one lacks, and can choose the wrong order.", "r²SCAN's large moments on Mn made several metals' volumes over 5% too large in our tests."], "structure": {"cell": {"a": 4.442, "b": 5.717, "c": 9.115, "beta": 89.1}, "sites": [["Mn", "2m", 0.2765, 0, 0.833], ["Mn", "2n", 0.246, 0.5, 0.3403], ["Mn", "4o", 0.2522, 0.2565, 0.6015], ["Mn", "4o", 0.2401, 0.248, 0.1037], ["Rh", "2m", 0.2448, 0, 0.3622], ["Rh", "2n", 0.2706, 0.5, 0.8538], ["N", "1a", 0, 0, 0]], "relaxed_in": "r²SCAN", "starting_structure": "a calculated one from the Alexandria database"}, "values": {"plasma_frequency_eV": 2.75, "rms_fermi_velocity_1e5_m_per_s": 2.96, "resistivity_times_mean_free_path_1e-16_ohm_m2": 21.1, "lowest_plasma_frequency_eV": 2.56, "highest_plasma_frequency_eV": 3.03, "resistivity_times_mean_free_path_along_best_axis_1e-16_ohm_m2": 18.1, "resistivity_times_mean_free_path_along_worst_axis_1e-16_ohm_m2": 23.4, "spin_polarisation_of_current_percent": 9}, "ground_state": {"method": "r²SCAN", "program": "dft", "energy_above_hull_meV_per_atom": 15, "magnetic_order": "ferrimagnetic"}, "notes_on_the_results": {"notes": ["The plasma frequency is 3.03 eV at 11° from a, 2.66 at 11° from the normal to the ab plane and 2.56 along b, with a root mean square of 2.75.", "The resistivity times λ is 18.1 × 10⁻¹⁶ Ω m² at 9° from a, 22.6 at 9° from the normal to the ab plane and 23.4 along b, with a harmonic mean of 21.1.", "The mean plasma frequency is 2.03 eV for the majority spin and 1.86 eV for the minority spin, which add in squares. In these sums the two spins have 0.24 and 0.21 states per eV and atom, with root-mean-square velocities of 3.00 and 2.92 × 10⁵ m/s. With one relaxation time, the current's spin polarisation is 9%, in favour of the majority spin."]}, "run_times": {"this_property": ["r²SCAN single point with band energies, 18 runs (17 atoms, 378 k-points, spin-polarised): from 37 s (bands at 256 k-points) to 98 s (bands at 160 k-points) on 16 vCPUs, summing to 21 min.", "BoltzTraP2, band interpolation and Boltzmann transport, 4 runs (17 atoms, 20 bands): from 3 s (102 irreducible k-points) to 18 s (1,794 irreducible k-points) on 4 vCPUs (AMD EPYC), summing to 29 s.", "Together these used 5.5 vCPU-hours."]}}